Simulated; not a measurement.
{"formula": "CuSeO3", "space_group": "Pnma", "property": "electric field gradients and quadrupole couplings", "method": {"name": "r²SCAN", "program": "dft", "known_error": "In our tests on 74 crystals, none a known magnet or with a U, 83 quadrupole couplings lay typically 10% from the measured ones, but small ones can be far off, and in four salts with nearly degenerate d orbitals Fe's Mössbauer splittings were mostly 1.6 to 3 times too large."}, "notes": ["The gradients are for atoms at rest. Vzz is the tensor's principal value of largest size. A coupling is the size of eQVzz/h, for the isotope's tabulated quadrupole moment Q (Stone, IAEA, INDC(NDS)-0833, 2021). A site's number counts its element's sites in the structure's order.", "The gradients are those of the magnetic state, whose order, uneven filling of the orbitals or slight distortion can give a site a gradient or an asymmetry that the structure's symmetry forbids. Where it makes a site's atoms differ, the largest is given. An NQR line leaves out the hyperfine field of that order, which would split it.", "The remaining notes are on the crystal's structure and ground state.", "A real form can lie above another if it is made at high pressure or temperature. DFT can also misrank two forms, as r²SCAN puts rutile above anatase, and hcp Co above bcc.", "r²SCAN binds monovalent Cu in oxides too weakly against divalent Cu and the metal, by about 0.1 eV for each Cu atom in our test against measurement. So it makes Cu₂O unstable against CuO and Cu, though the real one is stable.", "r²SCAN can choose the wrong magnetic order, or give one to a crystal that really has none."], "caution": "Some of these results are doubtful; see the notes after them.", "structure": {"cell": {"a": 6.073, "b": 7.24, "c": 5.356}, "sites": [["Cu", "4a", 0, 0, 0], ["Se", "4c", 0.0453, 0.25, 0.4937], ["O", "4c", 0.068, 0.25, 0.1664], ["O", "8d", 0.2056, 0.0685, 0.5846]], "relaxed_in": "r²SCAN", "starting_structure": "a calculated one from the Materials Project"}, "values": {"sites": {"Cu": {"Vzz_1e21_V_per_m2": -11.8, "asymmetry": 0.05, "Vzz_axis": "at 87° to its shortest bond (to O)", "isotope": "63Cu", "quadrupole_coupling_size_MHz": 62.9, "highest_NQR_line_MHz": 31.5}, "Se": {"Vzz_1e21_V_per_m2": -36.5, "asymmetry": 0.02}, "O1": {"Vzz_1e21_V_per_m2": 13.3, "asymmetry": 0.9, "isotope": "17O", "quadrupole_coupling_size_MHz": 8.22, "highest_NQR_line_MHz": 2.21}, "O2": {"Vzz_1e21_V_per_m2": 13.8, "asymmetry": 0.45, "isotope": "17O", "quadrupole_coupling_size_MHz": 8.51, "highest_NQR_line_MHz": 2.46}}}, "ground_state": {"method": "r²SCAN", "program": "dft", "energy_above_hull_meV_per_atom": 16, "magnetic_order": "ferromagnetic"}, "notes_on_the_results": {"notes": ["Among the atoms of Cu, Vzz lies along 4 different directions.", "By Löwdin's projections, Cu's d orbitals hold 9.29 electrons, and dxy + dx²−y² − (dxz + dyz)/2 − dz² is −0.58, with z along the axis of Vzz. These counts move charge from anions to cations, so they compare only between sites with like neighbours, and to about 0.03 electron. A positive imbalance makes Vzz more positive, but uneven p orbitals, which aren't counted, often outweigh it.", "Where the asymmetry is near 1, Vzz's sign and axis say little.", "The remaining notes are on the crystal's structure and ground state.", "The crystal lies 16 meV per atom above another structure of this formula, one from the Materials Project in space group Pbca.", "Without a U, the gap in r²SCAN of a compound with moments on an open d shell can be several times too narrow."]}, "run_times": {"this_property": ["r²SCAN single point with electric field gradients (20 atoms, 256 k-points, spin-polarised): 34 s on 16 vCPUs (AMD EPYC).", "r²SCAN single point (20 atoms, 256 k-points, spin-polarised): 44 s on 16 vCPUs (AMD EPYC).", "Together these used 21 vCPU-minutes."]}}